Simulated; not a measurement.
{"formula": "Sr2SiO4", "space_group": "Pnma", "property": "band gap under pressure", "method": {"name": "r²SCAN, from cells of slightly less and more volume with the shape and atoms relaxed, at 0 K", "program": "dft", "known_error": "In our tests of r²SCAN on nine mostly stiff crystals without moments, the gap's dE/d ln V was on average 1.0 eV from the measured one and its dE/dP 7 meV per GPa, though a soft crystal's error per GPa can be many times that."}, "notes": ["The remaining notes are on the crystal's structure and ground state.", "A real form can lie above another if it is made at high pressure or temperature. DFT can also misrank two forms, as r²SCAN puts rutile above anatase, and hcp Co above bcc.", "The gap in r²SCAN is typically 20 to 30% too narrow, by our tests."], "caution": "Some of these results are doubtful; see the notes after them.", "structure": {"cell": {"a": 7.076, "b": 5.601, "c": 9.82}, "sites": [["Sr", "4c", 0.0038, 0.25, 0.1965], ["Sr", "4c", 0.3449, 0.25, 0.9253], ["Si", "4c", 0.2788, 0.25, 0.5795], ["O", "4c", 0.0072, 0.25, 0.9259], ["O", "4c", 0.1844, 0.25, 0.426], ["O", "8d", 0.1982, 0.012, 0.6549]], "relaxed_in": "r²SCAN", "starting_structure": "a calculated one from the Materials Project"}, "values": {"gap_slope_with_pressure_meV_per_GPa": 80.1, "gap_slope_with_log_volume_eV": -6.95, "least_direct_gap_slope_with_log_volume_eV": -6.95, "hydrostatic_bulk_modulus_GPa": 86.7}, "ground_state": {"method": "r²SCAN", "program": "dft", "energy_above_hull_meV_per_atom": 6, "band_gap_eV": 5.33, "magnetic_order": "none"}, "notes_on_the_results": {"notes": ["With 2% less and more volume (steps of 0.02 in ln V), and the shape and atoms relaxed, the pressure changes by +1.82 and −1.65 GPa, which is a bulk modulus of 86.7 GPa. Each 1% of volume changes a by 0.24%, b by 0.38% and c by 0.38%.", "The r²SCAN gap changes by +139 meV when squeezed and by −139 meV when stretched, so dE/d ln V is −6.95 eV and dE/dP is 80.1 meV per GPa.", "The gap stays direct, so the least direct gap has nearly the same slope.", "A small strain leads to a lower energy, so the structure may be unstable, and these results are for it with its symmetry kept.", "The remaining notes are on the crystal's structure and ground state.", "The crystal lies 6 meV per atom above another structure of this formula, one from the Materials Project in space group P2_1/c."]}, "run_times": {"this_property": ["r²SCAN relaxation in a fixed cell, 6 runs (28 atoms, 96 k-points): from 17 s (1 step) to 89 s (7 steps) on 16 vCPUs, summing to 6.2 min.", "r²SCAN single point with band energies, 3 runs (28 atoms, 24 k-points, bands at 28 k-points): 6 to 7 s each on 16 vCPUs (AMD EPYC), summing to 19 s.", "Together these used 1.7 vCPU-hours."]}}